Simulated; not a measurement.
{"formula": "Ti3Co5B2", "space_group": "P4/mbm", "property": "surface energy and work function", "of": {"face": "(1 1 0)", "terminations": ["2 Ti, with TiCo2 at 0.93 Å beneath it as cut", "TiCo2, with B at 0.65 Å beneath it as cut"]}, "method": {"name": "r²SCAN on a slab", "program": "dft", "known_error": "In our r²SCAN tests on four faces of Fe and Ni, work functions were 0.25 to 1.0 eV too low, and Fe's mean surface energy matched measurement; other magnets' are untested."}, "notes": ["The slab was started in the crystal's magnetic order, and no other was tried at the face.", "The surface stress is rough: in our test on one face of a metal, it went from 0.8 to 1.9 N/m with the mesh and the thickness.", "The moments are sizes, for each element's outermost atoms, however deep those lie. Each is within a sphere whose radius is about 0.4 of its atom's shortest bond, so a change in that bond at the face changes the value by that alone.", "The cut breaks 45.3 Ti–Co (2.46 to 2.68 Å), 11.3 Ti–Ti (3.14 to 3.20 Å) and 5.7 Ti–B (2.49 Å) bonds per nm², for the two new faces together.", "The slab's two sides differ, so its energy and stress are their means, and any pair of numbers is in the order of the terminations.", "The slab is bare and stoichiometric. A learned potential (PET-OMat) chose its cut and starting positions, from which r²SCAN relaxed it, with its middle held. A reconstruction may have been missed, and no other thickness was tried.", "The remaining notes are on the crystal's structure and ground state.", "r²SCAN puts the magnetic metals Cr, Fe and Co too low in energy beside many of their compounds, so one that has been made can seem unstable, most of all where that element is among its competing phases.", "r²SCAN can give a metal moments that are too large, or that the real one lacks, and can choose the wrong order."], "caution": "The crystal's structure or ground state is in some doubt; see the notes after the results.", "structure": {"cell": {"a": 8.576, "c": 2.943}, "sites": [["Ti", "2a", 0, 0, 0], ["Ti", "4g", 0.1749, 0.6749, 0], ["Co", "2c", 0, 0.5, 0.5], ["Co", "8j", 0.0692, 0.2201, 0.5], ["B", "4g", 0.3784, 0.8784, 0]], "relaxed_in": "r²SCAN", "starting_structure": "a measured one from the Crystallography Open Database", "slab": {"atoms": 40, "thickness_A": 12.3, "surface_cell": {"a": 2.94, "b": 12.0, "gamma": 90.0}}}, "values": {"mean_surface_energy_J_per_m2": 2.93, "work_function_eV": [3.41, 4.2], "mean_tensile_surface_stress_averaged_over_directions_N_per_m": 3.4, "outer_atoms_move_out_from_slab_middle_A": [{"Ti": -0.03}, {"Co": -0.21, "Ti": -0.22}], "moment_within_spheres_of_topmost_atoms_μB": [{"Co": 0.7}, {"Co": 0.82}], "their_moment_within_spheres_in_the_crystal_μB": [{"Co": 0.84}, {"Co": 0.84}]}, "ground_state": {"method": "r²SCAN", "program": "dft", "energy_above_hull_meV_per_atom": 15, "magnetic_order": "antiferromagnetic"}, "notes_on_the_results": {"notes": ["Another cut of this face gives 2.92 J/m².", "The remaining notes are on the crystal's structure and ground state.", "In its magnetic order, a distortion strains the crystal by up to 1.0% and shifts atoms by up to 0.02 Å, which is averaged out in the structure that is given."]}, "run_times": {"this_property": ["The learned potential PET-OMat, first guess at the structure, which DFT may not use (40 atoms): 9 s on 4 vCPUs (AMD EPYC).", "The learned potential PET-OMat, screening and relaxations of candidate slabs, 3 runs (at most 96 atoms): from 95 s (1 face) to 4.0 min (3 faces) on 16 vCPUs (AMD EPYC), summing to 7.7 min.", "r²SCAN relaxation in a fixed cell, 6 runs (spin-polarised, cell with vacuum): from 2.5 min (40 atoms, 39 k-points, 5 steps) to 20 min (80 atoms, 26 k-points, 10 steps) on 16 vCPUs (AMD EPYC), summing to 70 min.", "r²SCAN single point, 9 runs (spin-polarised): from 2.2 min (40 atoms, 95 k-points, cell with vacuum) to 16 min (80 atoms, 57 k-points, cell with vacuum) on 16 vCPUs (AMD EPYC), summing to 70 min.", "Together these used 39 vCPU-hours.", "These runs were for 6 cuts of its faces together."]}}